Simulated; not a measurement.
{"formula": "Gd5Si3C", "space_group": "P6_3/mcm", "property": "magnetic moments under pressure", "method": {"name": "r²SCAN, from cells of slightly less and more volume with the shape and atoms relaxed, at 0 K", "program": "dft", "known_error": "In our tests of r²SCAN on three strongly magnetic metals, the net moment's fall with pressure was within 12% of the measured one in two of them, but three times too small in YFe₂, and in 29 crystals whose d ln m/d ln V was 1 or more, another meta-GGA found no magnetic order in half, and typically differed by a factor of two in the rest."}, "notes": ["The remaining notes are on the crystal's structure and ground state.", "r²SCAN can choose the wrong magnetic order in a metal."], "caution": "Some of these results are doubtful; see the notes after them.", "values": {"log_moment_slope_with_log_volume": -0.05, "hydrostatic_bulk_modulus_GPa": 75.0}, "structure": {"cell": {"a": 8.574, "c": 6.478}, "sites": [["Gd", "4d", "1/3", "2/3", 0], ["Gd", "6g", 0.2222, 0, 0.25], ["Si", "6g", 0.5887, 0, 0.25], ["C", "2b", 0, 0, 0]], "relaxed_in": "r²SCAN", "starting_structure": "a calculated one from the Open Quantum Materials Database"}, "ground_state": {"method": "r²SCAN", "program": "dft", "energy_above_hull_meV_per_atom": 80, "magnetic_order": "antiferromagnetic", "kind_of_order_is_decided_in_this_method": false}, "notes_on_the_results": {"notes": ["With 2% less and more volume (steps of 0.02 in ln V), and the shape and atoms relaxed, in the same magnetic order, the pressure changes by +1.55 and −1.45 GPa, which is a bulk modulus of 75.0 GPa. Each 1% of volume changes a by 0.24% and c by 0.51%.", "The integral of the spin density's size, which is 4.15 μB per atom, changes by +0.10% when squeezed and by −0.09% when stretched, so d ln m/d ln V is −0.05.", "Its elastic constants didn't settle whether the structure is mechanically stable, and these results are for it with its symmetry kept.", "The remaining notes are on the crystal's structure and ground state.", "The magnetic order is undecided, since the lowest states are too close to rank with confidence.", "In its magnetic order, a distortion strains the crystal by up to 0.3% and shifts atoms by up to 0.04 Å, which is averaged out in the structure that is given."]}, "run_times": {"this_property": ["r²SCAN relaxation in a fixed cell, 8 runs (36 atoms, 120 k-points, spin-polarised): from 98 s to 3.5 min (both of those: 3 steps) on 16 vCPUs (AMD EPYC), summing to 18 min."]}}